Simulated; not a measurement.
{"material": "a (001) superlattice of rutile TiO₂ and SiO₂, with 3 and 1 planes of cations in turn, stress-free", "wanted": "its permittivity, soft modes and gap, as a capacitor's dielectric", "series": ["a (001) superlattice of rutile TiO₂ and another oxide, with 3 and 1 planes of cations in turn, stress-free: that oxide changes", "a (hkl) superlattice of rutile TiO₂ and SiO₂, with 3 and 1 planes of cations in turn, stress-free: the layers' plane changes", "a (001) superlattice of rutile TiO₂ and SiO₂, stress-free: the number of planes of each changes"], "method": "Plane-wave PAW DFT in VASP 6.6.1 (a patched build, r10), at 0 K and without spin, in a neutral periodic cell, Ti₃SiO₈. It has a cutoff of 600 eV, mostly the GW potentials, a correction for Pulay stress, and 24 k-points, moved a quarter of a step off Γ. The learned potential PET-MAD searched for distortions from 34 shaken starts, and PBEsol relaxed its lowest minimum. Each functional relaxed the atoms and the lattice itself, and went on downhill wherever a vibration at Γ was unstable, alone or with a strain, whose stiffness was taken from the learned potential. So only distortions with this cell's period were tried. Force constants are by central differences: along all 33 directions in PBEsol, and along the soft and polar ones (6 in r²SCAN+rVV10 and 6 in the LDA) in the others, with PBEsol's between the rest. Optical permittivities and Born charges are by perturbation theory, which VASP doesn't have for meta-GGAs. So each permittivity that is labelled r²SCAN+rVV10 has that functional's structure and forces, but PBEsol's optical part and Born charges on that structure. For fields of 1 MV/cm, the atoms are relaxed at fixed strain under the field's forces on their zero-field Born charges, with the symmetry that the field leaves. Gaps are on a finer mesh through Γ. A hybrid's is for the r²SCAN+rVV10 structure, as PBEsol's gap there plus the hybrid's change from it on a coarse mesh. The dielectric-dependent hybrid is PBE0 with its share of exact exchange set to 1 over PBEsol's mean optical permittivity there.", "definitions": "Permittivities are relative and at fixed strain, for one domain with classical ions at 0 K, and have no part from moving walls, hopping defects or carriers. a, b and c are the conventional axes of the ideal rutile structure, as this cell deforms them. Where it shears them, values along a, b and c are along the three perpendicular directions that lie nearest to them. A mean is a third of the trace. A numerical range is for every force constant being 0.1 eV/Å² stiffer or softer, and a permittivity is given as over a value where a direction that carries a dipole is too flat to resolve. The permittivity between two fields is the change in electric displacement over the change in field, each applied to the relaxed cell. An axis's soft mode is the lowest transverse vibration that gives at least a tenth of the ions' permittivity along it, or else the one that gives most. Where several give about a tenth, a slight change in the forces can change which that is. A negative frequency is an imaginary one. A polar distortion is one that allows a polarisation which the ions on their ideal sites wouldn't, and may be only a dopant's off-centring. Shifts are from the nearest ideal sites, less the anions' mean shift. Their polarisation has no part from the electrons, and includes that of the atoms that move around a dopant or vacancy, which isn't ferroelectricity. Space groups hold within 0.012 Å, and coordinations are Hoppe's effective ones. A cell's framework is the bonds of the cations on Ti's sites, up to 1.3 times each one's mean length. The cell counts as its phase while it keeps most of the ideal framework's bonds, gains few others, and keeps roughly its shape, so it may be tilted, distorted, or rebuilt around a dopant.", "known_errors": ["Against measurements, where the first method is judged by marks that were set beforehand. In these checks alone, a cell with any polar distortion counts as having a 1/ε of 0, since none of the measured crystals is ferroelectric.", "1/ε of rutile, anatase, SnO₂ and GeO₂ at room temperature, in r²SCAN+rVV10, PBEsol and the LDA: 7 values are off by a mean 27%, 31% and 21%, or with signs −23%, −31% and −19% (mark 20%). That misses.", "1/ε of rutile, titanates and BaZrO₃ under 50 K, in r²SCAN+rVV10, PBEsol and the LDA: 6 values are off by a mean 32%, 49% and 31%, or with signs −27%, −49% and −2.7% (mark 20%). That misses.", "1/ε between undoped oxides or their axes, in r²SCAN+rVV10, PBEsol and the LDA: 20 changes are off by 23%, 24% and 26% of their mean size (mark 50%); the sign is right in 20, 20 and 20 of 20 (mark 80%). That passes. Scored again afterwards, with each polar cell's own permittivity: 20 changes are off by 24%, 26% and 26% of their mean size; the sign is right in 20, 19 and 20 of 20.", "SrTiO₃'s permittivity between ±1 MV/cm at room temperature, from a fit that is probably extrapolated, and which of two directions in rutile a field lowers more, in r²SCAN+rVV10, PBEsol and the LDA: 1 value is off by 39%, 54% and 17%, or with signs 39%, 54% and 17% (mark 30%); the sign is right in 1, 1 and 1 of 1 (mark 100%). That misses.", "Undoped oxides' soft modes at room temperature, in r²SCAN+rVV10, PBEsol and the LDA: 11 values are off by a mean 17%, 27% and 15%, or with signs −14%, −27% and −9% (mark 15%). That misses.", "Undoped oxides' lattice constants at room temperature, in r²SCAN+rVV10, PBEsol and the LDA: 12 values are off by a mean 0.2%, 0.3% and 1.2%, or with signs −0.2%, −0.3% and −1.2% (mark 0.5%). That passes.", "Undoped oxides' optical permittivity, which for the first method is PBEsol's on its structure, in r²SCAN+rVV10, PBEsol and the LDA: 7 values are off by a mean 15%, 16% and 15%, or with signs 15%, 16% and 15% (mark 10%). That misses.", "Undoped oxides' gaps, mostly optical ones, in HSE06, the dielectric-dependent hybrid, r²SCAN+rVV10, PBEsol and the LDA: 18 values are off by a mean 8%, 6%, 29%, 42% and 40%, or with signs −2.6%, 3.0%, −29%, −42% and −40% (mark 10%); 11 changes are off by 38%, 20%, 38%, 48% and 43% of their mean size (mark 50%); the sign is right in 10, 11, 10, 9 and 10 of 11 (mark 80%). That passes.", "No superlattice has a check against measurements.", "Undoped rutile TiO₂ is much too soft here. Its permittivity in r²SCAN+rVV10 is about 270 along a and 440 along c, against a measured 90 and 167 at room temperature, and 115 and 251 at 4 K (Samara and Peercy). So it probably turns polar too readily with strain or dopants. In PBEsol even the stress-free crystal distorts, by its vibration at (½, ½, ¼), which the real one doesn't.", "A ferroelectric cell's permittivity is that of one frozen domain. So a dopant or strain that makes it more polar can lower it here, and yet raise it at room temperature, by bringing the Curie point nearer. No such permittivity has a check against measurements.", "A finer k-mesh moved a soft mode's force constant by up to 0.1 eV/Å² in rutile, anatase and SrTiO₃, which is about 3% of a permittivity of 100, and 30% of one of 1,000. Equivalent axes can differ by as much. Four cases were repeated whole on finer meshes, which moved their gaps by under 1%.", "In the first 63 repeats in Quantum ESPRESSO, with other potentials, PBEsol's 1/ε differed by a median 3%. Soft crystals differed more: KTaO₃'s permittivity was about 330 here and 2,500 there, and BaO's 109 and 75.", "The learned potential slightly favours polar forms. Of the first 135 cells that were searched again from another seed, two ended lower, by 1 and 4 meV per formula unit. "], "doubts": ["Some of these results are doubtful; see the notes after them."], "static_permittivity_normal_to_the_layers": {"r²SCAN+rVV10": 83.1, "PBEsol": 101, "LDA": 85.2}, "static_permittivity_along_a_b_c": {"r²SCAN+rVV10": [44.6, 44.6, 83.1], "PBEsol": [41.0, 41.0, 101], "LDA": [40.3, 40.3, 85.2]}, "mean_static_permittivity": {"r²SCAN+rVV10": 57.4, "PBEsol": 61.0, "LDA": 55.3}, "principal_static_permittivities": {"r²SCAN+rVV10": [43.3, 45.9, 83.1], "PBEsol": [37.2, 44.8, 101], "LDA": [39.6, 41.0, 85.2]}, "optical_permittivity_along_a_b_c": {"PBEsol on the r²SCAN+rVV10 structure": [6.22, 6.22, 7.48], "PBEsol": [6.12, 6.12, 7.42], "LDA": [6.21, 6.21, 7.46]}, "normal to the layers": {"static_permittivity's_numerical_range": {"r²SCAN+rVV10": [81.2, 85.0], "PBEsol": [98.2, 104], "LDA": [83.3, 87.2]}, "permittivity_between_fields_of_±1_MV_per_cm": {"r²SCAN+rVV10": 81.4, "PBEsol": 95.9, "LDA": 83.2}, "polarisation_gained_in_each_field_uC_per_cm2": {"r²SCAN+rVV10": [7.12, 7.12], "PBEsol": [8.41, 8.41], "LDA": [7.27, 7.27]}, "energy_stored_in_each_field_J_per_cm3": {"r²SCAN+rVV10": [3.5, 3.5], "PBEsol": [4.04, 4.04], "LDA": [3.58, 3.58]}}, "soft_mode_along_a_b_c_per_cm": {"r²SCAN+rVV10": [180, 180, 150], "PBEsol": [197, 197, 134], "LDA": [186, 186, 149]}, "its_share_of_the_ions'_permittivity": {"r²SCAN+rVV10": [0.34, 0.34, 0.58], "PBEsol": [0.24, 0.24, 0.67], "LDA": [0.3, 0.3, 0.6]}, "the_cell's_lowest_and_highest_optical_vibration_per_cm": {"PBEsol": [114, 822]}, "gap_eV": {"r²SCAN+rVV10": 2.05, "PBEsol": 1.67, "LDA": 1.62, "HSE06": 3.26, "dielectric-dependent hybrid": 3.07}, "dielectric-dependent_hybrid's_share_of_exact_exchange": 0.151, "space_group": {"r²SCAN+rVV10": "Amm2, with a polar distortion", "PBEsol": "Amm2, with a polar distortion", "LDA": "Amm2, with a polar distortion"}, "a_b_c_A": {"r²SCAN+rVV10": [4.478, 4.478, 2.896], "PBEsol": [4.49, 4.49, 2.893], "LDA": [4.45, 4.45, 2.874]}, "angles_deg": {"r²SCAN+rVV10": [90.0, 90.0, 89.8], "PBEsol": [90.0, 90.0, 89.7], "LDA": [90.0, 90.0, 89.9]}, "volume_per_formula_unit_A3": {"r²SCAN+rVV10": 29.04, "PBEsol": 29.16, "LDA": 28.46}, "mean_polar_shift_of_Ti_along_a_b_c_A": {"r²SCAN+rVV10": [0.083, 0.083, 0.0], "PBEsol": [0.095, 0.095, 0.0], "LDA": [0.086, 0.086, 0.0]}, "polarisation_of_the_ions'_shifts_by_formal_charges_uC_per_cm2": {"r²SCAN+rVV10": 19.3, "PBEsol": 21.9, "LDA": 20.3}, "what_explains_them_in_r²SCAN+rVV10": {"by_element": {"Ti": {"mean_bond_A": 1.942, "shortest_bond_A": 1.879, "coordination": 5.8, "largest_shift_A": 0.17, "mean_PBEsol_born_charge_along_a_b_c_e": [5.54, 5.54, 6.92]}, "Si": {"mean_bond_A": 1.798, "shortest_bond_A": 1.78, "coordination": 6.0, "largest_shift_A": 0.0, "mean_PBEsol_born_charge_along_a_b_c_e": [4.73, 4.73, 5.14]}, "O": {"largest_shift_A": 0.13, "mean_PBEsol_born_charge_along_a_b_c_e": [-2.67, -2.67, -3.24]}}, "framework's_bonds": {"ideal": 24, "lost": 0, "new": 0}, "valence_edge": {"over_the_mean_potential_at_the_oxygen_cores_eV": 123.03, "elements'_shares": {"O": 0.99}}, "conduction_edge": {"over_the_mean_potential_at_the_oxygen_cores_eV": 125.08, "elements'_shares": {"Ti": 0.87, "O": 0.1}}}, "changes": {"from": "rutile TiO₂, stress-free", "1000 over the mean static permittivity": {"r²SCAN+rVV10": 14.3, "PBEsol": 14.3, "LDA": 14.0, "methods_agree_on_the_sign": "yes"}, "the gap, in eV": {"r²SCAN+rVV10": -0.16, "PBEsol": -0.2, "LDA": -0.22, "HSE06": -0.14, "dielectric-dependent hybrid": 0.07, "methods_agree_on_the_sign": "no"}}, "r²SCAN+rVV10_structure": {"cell_A": [[4.478, 0.007, 0.0], [0.007, 4.478, 0.0], [0.0, 0.0, 5.793]], "fractional_positions": {"Ti": "0.0101 0.0101 0.9942; 0.5218 0.5218 0.2500; 0.0101 0.0101 0.5058", "Si": "0.4948 0.4948 0.7500", "O": "0.3083 0.3083 0.9797; 0.6837 0.6837 0.9783; 0.1891 0.7984 0.2500; 0.7984 0.1891 0.2500; 0.3083 0.3083 0.5203; 0.6837 0.6837 0.5217; 0.2054 0.7862 0.7500; 0.7862 0.2054 0.7500"}}, "notes_on_the_results": {"doubts": ["In r²SCAN+rVV10, PBEsol and the LDA the cell is polar, so its permittivity may be a frozen ferroelectric's, and far from that at room temperature."]}, "run_times": ["a search with the learned potential PET-MAD (12 atoms): 41 s on 16 vCPUs (AMD EPYC).", "PBEsol relaxation in VASP, 2 runs (12 atoms): 43 to 88 s each on 16 vCPUs (AMD EPYC, Intel Xeon).", "PBEsol forces on displaced atoms in VASP (12 atoms): 638 s on 16 vCPUs (AMD EPYC).", "r²SCAN+rVV10 relaxation in VASP (12 atoms): 423 s on 16 vCPUs (AMD EPYC).", "PBEsol permittivity and Born charges by perturbation theory in VASP, 2 runs (12 atoms): 181 to 254 s each on 16 vCPUs (AMD EPYC).", "r²SCAN+rVV10 forces on displaced atoms in VASP (12 atoms): 538 s on 16 vCPUs (Intel Xeon).", "r²SCAN+rVV10 relaxation under constant forces in VASP (12 atoms): 440 s on 16 vCPUs (AMD EPYC).", "r²SCAN+rVV10 levels on a fine mesh in VASP (12 atoms): 346 s on 16 vCPUs (AMD EPYC).", "PBEsol relaxation under constant forces in VASP (12 atoms): 129 s on 16 vCPUs (Intel Xeon).", "PBEsol levels on a fine mesh in VASP, 2 runs (12 atoms): 179 to 216 s each on 16 vCPUs (AMD EPYC).", "LDA relaxation in VASP (12 atoms): 83 s on 16 vCPUs (AMD EPYC).", "LDA forces on displaced atoms in VASP (12 atoms): 240 s on 16 vCPUs (AMD EPYC).", "LDA permittivity and Born charges by perturbation theory in VASP (12 atoms): 214 s on 16 vCPUs (AMD EPYC).", "LDA relaxation under constant forces in VASP (12 atoms): 103 s on 16 vCPUs (AMD EPYC).", "LDA levels on a fine mesh in VASP (12 atoms): 150 s on 16 vCPUs (AMD EPYC).", "HSE06 single point in VASP (12 atoms): 296 s on 32 vCPUs (AMD EPYC).", "dielectric-dependent hybrid single point in VASP (12 atoms): 226 s on 32 vCPUs (AMD EPYC)."]}